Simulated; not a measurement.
{"formula": "Sc8As3PSe3", "space_group": "R-3m", "property": "optical response and colour of a metal", "method": {"name": "r²SCAN", "program": "dft", "known_error": "In our tests on 21 metals, its reflectance near 633 nm missed the measured one by 4 percentage points in the median, but by 19 to 28 in copper, TiN and AuAl₂, and in an earlier test by 38 in VN."}, "notes": ["The spectrum is that of independent particles, without local fields or spin–orbit coupling. The free electrons' damping isn't calculated, but taken as 0.1 eV. The transitions between bands are smeared by 0.1 eV, and their lifetimes, which would smooth peaks and dips, are left out.", "A reflectance is a flat surface's at normal incidence, and the colour is that of its mirror reflection in daylight. They and ε are means over polarisations. The film is free-standing and has that mean ε, and the sunlight is AM1.5G. The sphere is far smaller than the wavelength, and a value for a range is a mean over photon energy. The dip is the lowest clear local minimum from 390 to 750 nm, and its place is only rough.", "The lowest plasmon is taken as the first energy at which ε₁ rises through zero with an ε₂ under 2, or under 5 if that zero is sharp. The strongest peak of energy loss can lie far higher. Over 8 eV ε₁ often grazes zero, so the plasmon can be many eV wide, and another zero could have counted. Its energy hasn't been tested against measurement."], "values": {"unscreened_plasma_energy_of_free_electrons_eV": 2.71, "polarisation_of_plasmon_and_onset": "none, as they are those of the mean ε", "lowest_plasmon_eV": 17.72, "interband_onset_eV": null, "reflectance_percent": {"450 nm": 35, "550 nm": 27, "633 nm": 23, "650 nm": 27}, "permittivity_at_633_nm": {"ε1": 2.7, "ε2": 4.8}, "dip_in_reflectance": {"wavelength_nm": 610, "reflectance_percent": 21}, "interband_ε2": {"0.5 eV": 39, "0.75 eV": 21, "1 eV": 17, "1.25 eV": 9.6, "1.5 eV": 7.4, "2 eV": 4.2, "3 eV": 11, "5 eV": 8.1}, "colour_CIELAB": {"L*": 58, "a*": -2, "b*": -12, "C*": 12}, "sunlight_absorbed_by_an_opaque_piece_percent": 58, "daylight_through_a_10_nm_film_percent": 56, "width_of_hyperbolic_range_eV": 0.0, "absorption_of_a_small_sphere_in_water_um2_per_um3": {"400 to 700 nm": 13, "700 to 1350 nm": 14}, "mean_interband_ε2_from_800_to_2500_nm": 16}, "structure": {"cell": {"a": 7.662, "c": 18.808}, "sites": [["Sc", "6c", 0, 0, 0.2448], ["Sc", "18h", 0.1582, 0.8418, 0.0821], ["As", "9d", 0.5, 0, 0.5], ["P", "3a", 0, 0, 0], ["Se", "9e", 0.5, 0, 0]], "relaxed_in": "r²SCAN", "starting_structure": "a calculated one from the Alexandria database"}, "ground_state": {"method": "r²SCAN", "program": "dft", "energy_above_hull_meV_per_atom": 49, "magnetic_order": "none"}, "notes_on_the_results": {"notes": ["The free electrons' plasma energy is 2.71 eV (2.7 across c and 2.8 along c). The mean ε₁ first rises through zero at 1.57 eV, but with an ε₂ of 7.0 that is too damped to count as a plasmon. The lowest zero that is sharp, or has little loss, is the plasmon at 17.72 eV.", "Up to 8 eV, the mean ε₂ of the transitions between bands has a local peak of 11 at 3.4 eV. It is already over 1 at 0.3 eV, the lowest energy that is looked at, so no onset is given. A clear window, in which it stays under 1 just above the plasmon, is looked for only where the plasmon lies under 5 eV.", "Between 0.5 and 5 eV, a small sphere of it in water absorbs with its most prominent peak at 1.56 eV, where its cross-section for each volume is 19 μm² per μm³ and ε is −0.03 + 6.4i. By 5 eV that cross-section has risen further, to 47. The sphere's plasmon needs ε₁ near −3.5 and a small ε₂.", "From 6.67 eV to 7.33 eV, ε₁ is negative for one polarisation and positive for another, and that is the widest of several such stretches. But to count as hyperbolic it has to be larger in size than ε₂ in both, and no such range is 0.05 eV wide. Within that stretch it comes nearest at 6.88 eV, where ε is −0.64 + 5.5i across c and 0.42 + 5.4i along c."]}, "run_times": {"this_property": ["r²SCAN single point with independent-particle optics (15 atoms, 6×6×6 k-mesh, 225 bands, k·p interpolation between the k-points): 3.2 min on 4 vCPUs (Intel Xeon)."]}}